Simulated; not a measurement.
{"formula": "Ca3Si2O7", "space_group": "P2_1/c", "property": "core-level binding energy in X-ray photoemission", "of": {"line": "O 1s"}, "method": {"name": "HSE06 without the valence electrons' spin–orbit coupling, with a core electron taken out of one atom in a supercell of 96 atoms, and the valence electrons relaxed (ΔSCF)", "program": "dft", "known_error": "In our tests without moments, this calculation in HSE06 missed 25 measured lines of B to Ti by 0.45 eV on average, mostly on the low side."}, "notes": ["The hole leaves the supercell charged. The DFT code adds 0.68 eV for its periodic images, with the electrons' permittivity of 2.8 that it gives in r²SCAN.", "Counted from the valence band's top, an energy tells as much of that top as of the atom's charge, and a spectrum that is counted from the Fermi level would lie higher.", "The sites of O are numbered as the structure lists them, and a value without a site is the mean over its atoms.", "The energies are the calculation's own, with no measured line to set their scale. In the supercell, the DFT code's search for a lower state of the electrons was off. Satellites, vibrations and surfaces are left out.", "The remaining notes are on the crystal's structure and ground state.", "The gap in r²SCAN is typically 20 to 30% too narrow, by our tests."], "values": {"binding_energy_from_the_valence_band_top_eV": 527.12, "binding_energy_from_the_valence_band_top_by_site_eV": {"O1": 526.88, "O2": 526.82, "O3": 526.8, "O4": 528.51, "O5": 527.21, "O6": 526.79, "O7": 526.85}, "counted_from": "the valence band's top"}, "structure": {"cell": {"a": 7.858, "b": 8.89, "c": 10.559, "beta": 119.5}, "sites": [["Ca", "4e", 0.2094, 0.0751, 0.1684], ["Ca", "4e", 0.2849, 0.093, 0.8412], ["Ca", "4e", 0.2896, 0.5587, 0.0089], ["Si", "4e", 0.016, 0.2155, 0.4102], ["Si", "4e", 0.4325, 0.734, 0.296], ["O", "4e", 0.0266, 0.1036, 0.9015], ["O", "4e", 0.0671, 0.1629, 0.5729], ["O", "4e", 0.1567, 0.1415, 0.3568], ["O", "4e", 0.21, 0.6543, 0.2029], ["O", "4e", 0.4214, 0.602, 0.8571], ["O", "4e", 0.451, 0.1021, 0.089], ["O", "4e", 0.4924, 0.2392, 0.3217]], "relaxed_in": "r²SCAN", "starting_structure": "a measured one from the Crystallography Open Database"}, "ground_state": {"method": "r²SCAN", "program": "dft", "energy_above_hull_meV_per_atom": 5, "magnetic_order": "none"}, "notes_on_the_results": {"notes": ["The same calculation in plain r²SCAN gives a mean of 528.61 eV. Part of that difference is the core's own, and alike in all of the element's crystals."]}, "run_times": {"this_property": ["HSE06 single point (48 atoms, 8 k-points): 73 s on 16 vCPUs (Intel Xeon).", "r²SCAN DFPT permittivity and Born charges with their ground state (48 atoms, 16 k-points, further k-points of its own for the field's response): 93 s on 16 vCPUs (AMD EPYC).", "pydefect, image-charge correction: 1 s on 4 vCPUs (Intel Xeon).", "HSE06 ΔSCF core-level binding energy from a ground state and a spin-polarised core-hole run, 7 runs (96 atoms, 4 k-points): 35 to 58 min each on 32 vCPUs, summing to 5.0 h.", "r²SCAN single point (48 atoms, 8 k-points): 26 s on 4 vCPUs (Intel Xeon).", "r²SCAN ΔSCF core-level binding energy from a ground state and a spin-polarised core-hole run, 7 runs (96 atoms, 4 k-points): 77 s to 2.4 min each on 16 vCPUs, summing to 12 min.", "Together these used 165 vCPU-hours."]}}